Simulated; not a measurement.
{"formula": "Y3TaO7", "space_group": "Cmcm", "property": "Seebeck coefficient against doping and temperature", "of": {"carriers": "electrons"}, "method": {"name": "Boltzmann equation at a constant relaxation time, on r²SCAN's bands with spin–orbit coupling", "program": "The DFT code and BoltzTraP2 26.3.1"}, "notes": ["BoltzTraP2 interpolated the bands from 121 k-points that symmetry leaves distinct, and misses further points near the edges by about 1 meV.", "Each mass is that of one parabolic band with as many electrons and the same conductivity or Seebeck coefficient.", "The values without an axis are for grains of all orientations side by side.", "While one sign of carrier conducts, the coefficient depends on how the relaxation time changes with energy, and not on its length. The second set of values has scattering in proportion to the density of states, which in doped crystals missed measurements by more, nearly always falling short, and sometimes had the wrong sign.", "The highest power factor is sought among the dopings of 10¹⁷ to 10²¹ per cm³ that give the coefficient the carriers' own sign, and leave the Fermi level within 0.5 eV of the gap.", "Doping only moves the Fermi level in the static crystal's bands, which is crude at 10²¹ per cm³. Phonon drag and polarons are left out, and whether the crystal can be so doped or so heated isn't calculated.", "The remaining notes are on the crystal's structure and ground state.", "In a wide-gap oxide of Ti, V, Nb, Ta, Mo or W, the gap in r²SCAN is typically 0 to 15% below the measured edge of absorption, by our tests.", "With spin–orbit coupling a gap in r²SCAN is usually too narrow, so it needn't be nearer the real one than the gap without."], "caution": "Some of these results are doubtful; see the notes after them.", "values": {"net_doping_per_cm3": [1e+18, 1e+19, 1e+20, 1e+21], "seebeck_coefficient_microvolt_per_K": {"300 K": [-628, -431, -244, -85], "600 K": [-720, -522, -325, -138], "900 K": [-760, -561, -363, -168]}, "seebeck_coefficient_with_scattering_by_density_of_states_microvolt_per_K": {"300 K": [-526, -330, -153, -49], "600 K": [-649, -451, -258, -93], "900 K": [-708, -510, -313, -128]}, "seebeck_coefficient_by_axis_microvolt_per_K": {"a": {"300 K": [-610, -414, -229, -73], "600 K": [-710, -512, -316, -135], "900 K": [-759, -561, -363, -173]}, "b": {"300 K": [-605, -408, -221, -52], "600 K": [-685, -487, -290, -98], "900 K": [-726, -528, -330, -135]}, "c": {"300 K": [-638, -441, -254, -95], "600 K": [-730, -532, -335, -146], "900 K": [-766, -568, -370, -173]}}, "conductivity_over_relaxation_time_1e18_per_ohm_m_s": {"300 K": [0.013, 0.13, 1.3, 10], "600 K": [0.01, 0.1, 0.98, 8.3], "900 K": [0.0077, 0.076, 0.75, 6.6]}, "conductivity_over_relaxation_time_by_axis_1e18_per_ohm_m_s": {"a": {"300 K": [0.0045, 0.045, 0.41, 2.9], "600 K": [0.003, 0.03, 0.29, 2.3], "900 K": [0.0022, 0.022, 0.22, 1.9]}, "b": {"300 K": [0.0091, 0.091, 0.84, 5.2], "600 K": [0.0054, 0.054, 0.51, 3.6], "900 K": [0.0035, 0.035, 0.34, 2.6]}, "c": {"300 K": [0.026, 0.26, 2.6, 22], "600 K": [0.022, 0.22, 2.1, 19], "900 K": [0.017, 0.17, 1.7, 15]}}, "fermi_level_above_the_conduction_band_bottom_eV": {"300 K": [-0.12, -0.06, 0.01, 0.11], "600 K": [-0.31, -0.19, -0.07, 0.08], "900 K": [-0.52, -0.34, -0.16, 0.04]}, "conductivity_mass_in_electron_masses": {"300 K": [2.1, 2.1, 2.2, 2.8], "600 K": [2.8, 2.8, 2.9, 3.4], "900 K": [3.7, 3.7, 3.7, 4.3]}, "seebeck_mass_in_electron_masses": {"300 K": [2.8, 2.9, 3.0, 3.0], "600 K": [2.9, 2.9, 2.9, 2.7], "900 K": [2.6, 2.6, 2.6, 2.4]}, "highest_power_factor_over_relaxation_time_1e10_W_per_m_K2_s": {"300 K": 9.8, "600 K": 17, "900 K": 19}, "doping_at_that_power_factor_per_cm3": {"300 K": 4e+20, "600 K": 6e+20, "900 K": 8e+20}, "seebeck_coefficient_at_that_power_factor_microvolt_per_K": {"300 K": -151, "600 K": -177, "900 K": -191}, "gap_of_these_bands_eV": 3.96}, "structure": {"cell": {"a": 7.405, "b": 10.488, "c": 7.466}, "sites": [["Y", "4a", 0, 0, 0], ["Y", "8g", 0.2329, 0.267, 0.25], ["Ta", "4b", 0, 0.5, 0], ["O", "4c", 0, 0.138, 0.25], ["O", "4c", 0, 0.4342, 0.25], ["O", "4c", 0, 0.8709, 0.25], ["O", "16h", 0.1968, 0.3754, 0.532]], "relaxed_in": "r²SCAN", "starting_structure": "a calculated one from the Materials Project"}, "ground_state": {"method": "r²SCAN", "program": "dft", "energy_above_hull_meV_per_atom": 0, "magnetic_order": "none"}, "notes_on_the_results": {"notes": ["The bands have a gap of 3.96 eV, against a gap of 4.06 eV without spin–orbit coupling.", "Within 0.3 eV of their bottom, the conduction bands have minima at Γ (one valley), at the zone-boundary point k = (0, 1, 0) (one valley, 0.14 eV higher) and at Γ (one valley, 0.15 eV higher). Here k is in the reciprocal axes of the conventional cell. Valleys with a barrier of under 15 meV between them count as one."], "on_the_method": {"known_error": "In our only tests with gaps over 1 eV in r²SCAN, on three oxides and TiCoSb, whose gaps reach 2.2 eV, it fell short of all 14 measured coefficients, typically by a third."}}, "run_times": {"this_property": ["r²SCAN+SOC single point with band energies, 2 runs (22 atoms, 36 k-points): 34 s (bands at 32 k-points) and 74 s (bands at 129 k-points) on 16 vCPUs (AMD EPYC).", "BoltzTraP2, band interpolation and Boltzmann transport (22 atoms, 18 bands, 121 irreducible k-points): 5 s on 4 vCPUs (AMD EPYC).", "BoltzTraP2, band interpolation and search for valleys (22 atoms, 18 bands, 121 irreducible k-points): 2 s on 4 vCPUs (AMD EPYC).", "Together these used 29 vCPU-minutes."]}}